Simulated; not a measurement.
{"formula": "Fr2NiCl5", "space_group": "P4/mmm", "property": "refractive index and optical absorption", "method": {"name": "r²SCAN+U+rVV10 by independent particles, moved to HSE06's gap, without excitons, local fields, phonons or spin–orbit coupling", "program": "dft", "known_error": "We have no test on magnets, and in our tests on 54 other crystals with direct gaps over 1.2 eV, it missed the refractive index measured below the gap by 3% on average."}, "notes": ["The onsets share the error of HSE06's gap. In our tests on 44 magnetic insulators of 3d metals, HSE06 missed the measured gap, mostly an edge of absorption, by 0.7 eV on average, and was usually too wide.", "The remaining notes are on the crystal's structure and ground state.", "Nearly all the compounds of Fr from which the hull is built are copies of like elements' compounds, so a missing competing phase is likelier than usual.", "In our tests on five chlorides and bromides, the gap in r²SCAN with a U was up to 1.5 eV too narrow.", "r²SCAN+U+rVV10 can choose the wrong magnetic order, or give one to a crystal that really has none."], "caution": "Some of these results are doubtful; see the notes after them.", "values": {"refractive_index_at_long_wavelengths": 1.86, "electronic_permittivity": 3.47, "refractive_index_at_589_nm": 1.87, "refractive_index_at_589_nm_by_polarisation": {"across c": 1.93, "along c": 1.84}, "birefringence_at_long_wavelengths": 0.129, "birefringence_at_589_nm": 0.086, "abbe_number": null, "onset_of_direct_absorption_at_1_per_μm_eV": 1.84, "onset_above_band_gap_eV": 0.12, "onset_of_direct_absorption_at_10_per_μm_eV": 2.06, "direct_absorption_at_589_nm_per_μm": 10, "efficiency_of_an_ideal_solar_cell_0.5_μm_thick_by_direct_absorption_percent": 22.7}, "structure": {"cell": {"a": 7.155, "c": 5.113}, "sites": [["Fr", "2e", 0, 0.5, 0.5], ["Ni", "1a", 0, 0, 0], ["Cl", "1b", 0, 0, 0.5], ["Cl", "4j", 0.2222, 0.2222, 0]], "relaxed_in": "r²SCAN+U+rVV10 (U = 2.4 eV on Ni)", "starting_structure": "a guess, made by putting other elements into another crystal's structure, with its cell estimated from like compounds, by learned potentials and a fit to DFT's volumes"}, "ground_state": {"method": "r²SCAN+U+rVV10", "program": "dft", "energy_above_hull_meV_per_atom": 85, "magnetic_order": "antiferromagnetic"}, "notes_on_the_results": {"notes": ["Every transition is moved up by 1.05 eV, which makes the least direct gap 1.79 eV, as in HSE06. The band gap in HSE06 is 1.72 eV, and without phonons nothing is absorbed between the two.", "The transition across r²SCAN+U+rVV10's least direct gap is forbidden or nearly so: its Kane energy 2|p|²/m is under 0.01 eV. The first transition at that point whose mean Kane energy is 1 eV or more lies 2.27 eV higher.", "Some polarisation reaches 1 per μm at 1.83 eV, but from 3.27 to 3.44 eV none does, and only at 3.55 eV do they all. By axis, it is first reached at 1.83 eV across c and 3.55 eV along c. In between, the strongest absorption falls back to 0.27 per μm, at 3.39 eV.", "Up to 9 eV, the mean ε₂, smoothed by 0.1 eV, has 6 peaks, of which the lowest in energy and the most prominent are 1.3 at 2.1 eV, 2.3 at 3.7 eV, 6.4 at 4.2 eV and 2.7 at 6.0 eV.", "Light of 589 nm lies above the direct gap, so the index there is the real part of a complex one, which we haven't tested and which can change fast with the wavelength. The mean index doesn't rise from 656 nm to 486, where it is 2.15 and 1.56, so it has no Abbe number.", "Sunlight (AM1.5G) offers 21.9 mA/cm² above the band gap of 1.72 eV, of which a film 500 nm thick on a mirror, with no reflection at its front, absorbs 17.4 by direct transitions. With only the radiative loss of a perfect absorber with that gap, a film's efficiency would be 22.7%. That is as uncertain as the absorption near the edge.", "The shift exceeds the gap that it corrects, so the strength of the absorption near the edge is uncertain. Where that absorption is strong, the index is uncertain too, even at long wavelengths. In a magnet one shift for all transitions is crude, and those within an ion's own shell, which colour many such crystals, are missing.", "A weaker band lies below the main absorption, and the onset at 1 per μm may be either's."]}, "run_times": {"this_property": ["HSE06 single point with band energies (16 atoms, 2×2×2 k-mesh, bands at 1 k-point, spin-polarised): 18 s on 32 vCPUs (Intel Xeon).", "r²SCAN+U+rVV10 single point with independent-particle optics, 2 runs (16 atoms, 72 k-points, spin-polarised): 28 s (1 k-point for the optics, 37 empty bands) and 8.4 min (101 empty bands, k·p interpolation between the k-points) on 16 vCPUs.", "Together these used 2.5 vCPU-hours."]}}